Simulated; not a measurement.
{"formula": "InPuSnBr6", "space_group": "P-31c", "property": "relaxed structure and formation energy", "method": {"name": "r²SCAN+rVV10", "program": "dft", "known_error": "On compounds of Pa to Cm in our tests, with or without rVV10, it missed over 50 measured formation enthalpies by 0.07 to 0.08 eV per atom and 147 volumes by 2.2% on average."}, "notes": ["A learned potential took the relaxation's first steps, and DFT finished it. No distortion of lower symmetry was looked for, except any that an order of spins or orbitals brings, so the crystal may be unstable against one.", "The values with spin–orbit coupling rest on a further run, with no atom moved and the spins started along c. All the others leave it out. With Pa to Cm we haven't tested the coupling's effect on the formation energy against measurement, and it can differ much between functionals and between programs.", "The hull is built from a list of measured and predicted phases of these elements, in the same method. Most of those were relaxed by a learned potential and then loosely by DFT, which in a few left the potential's cell as it was.", "In our tests the cohesive energies of Th to Cm missed by up to 1 eV per atom.", "The density takes Pu's mass number as 244.", "Our list of phases has no other structure of this formula, so none was compared.", "A partly filled 5f shell has several states in r²SCAN, and a calculation can end in one that is up to 0.1 eV per atom above the lowest, with another gap and another ranking of the magnetic orders.", "The moments on plutonium are the spins alone, without the orbital moment, which opposes the spin and is usually as large or larger. The real moments on plutonium, and their order, may be quite different, or they may vanish. With five 5f electrons plutonium's real moment is about 1 μB at most, and with six it is zero, so a larger spin here doesn't mean a larger real moment.", "Plutonium has no stable isotope, so this crystal is radioactive.", "r²SCAN+rVV10 can choose the wrong magnetic order, or give one to a crystal that really has none."], "caution": "Some of these results are doubtful; see the notes after them.", "structure": {"cell": {"a": 7.569, "c": 13.386}, "sites": [["In", "2b", 0, 0, 0], ["Pu", "2c", "1/3", "2/3", 0.25], ["Sn", "2d", "2/3", "1/3", 0.25], ["Br", "12i", 0.0089, 0.3673, 0.1276]], "relaxed_in": "r²SCAN+rVV10", "before_relaxation": {"source": "a calculated one from the Alexandria database", "space_group": "P-31c", "cell": {"a": 7.658, "c": 14.017}, "sites": [["In", "2b", 0, 0, 0], ["Pu", "2c", "1/3", "2/3", 0.25], ["Sn", "2d", "2/3", "1/3", 0.25], ["Br", "12i", 0.011, 0.3661, 0.1339]]}}, "values": {"formation_energy_eV_per_atom": -1.255, "energy_above_hull_meV_per_atom": 53, "cohesive_energy_eV_per_atom": 3.33, "band_gap_eV": 0.89, "gap_is_direct": false, "least_direct_gap_eV": 0.93, "density_g_per_cm3": 4.79, "volume_Å3_per_atom": 36.9, "magnetic_order": "ferromagnetic", "kind_of_order_is_decided_in_this_method": false, "net_moment_μB_per_formula_unit": 5.0, "formation_energy_with_spin_orbit_eV_per_atom": -1.239, "band_gap_with_spin_orbit_eV": 0.86, "dimensions_of_bonding": 3, "is_polar": false, "nearest_neighbours_Å": {"Pu–Br": 2.88, "Sn–Br": 2.97, "In–Br": 3.23}, "neighbours": {"In": "6 Br at 3.23 Å [InBr₆ octahedron, angles 85 to 95°]", "Pu": "6 Br at 2.88 Å [PuBr₆ octahedron, angles 85 to 94°]", "Sn": "6 Br at 2.97 Å [SnBr₆ octahedron, angles 82 to 94°]", "Br": "1 Pu at 2.88 Å, 1 Sn at 2.97 Å and 1 In at 3.23 Å"}, "lowest_mixture_of_other_formulas": [{"formula": "InBr3", "space_group": "C2/m", "share_of_atoms": 0.444, "formation_energy_eV_per_atom": -1.007, "structure_is_from": "the Materials Project"}, {"formula": "PuBr3", "space_group": "C2/m", "share_of_atoms": 0.444, "formation_energy_eV_per_atom": -1.936, "structure_is_from": "the Materials Project"}, {"formula": "Sn", "share_of_atoms": 0.111}], "energy_above_that_mixture_meV_per_atom": 53}, "notes_on_the_results": {"notes": ["Through its 6 Br, In shares corners with 6 Pu and 6 Sn. Through its 6 Br, Pu shares edges with 3 Sn, and corners with 6 In. Through its 6 Br, Sn shares edges with 3 Pu, and corners with 6 In.", "The formation energy is relative to fcc In, distorted δ-Pu (not its usual form, antiferromagnetic in r²SCAN+rVV10, unlike the real metal), grey Sn and solid Br₂.", "The magnetic order is undecided, since the lowest states are too close to rank with confidence.", "The gap depends on the order: in r²SCAN+rVV10 and on the same k-points, another state, with opposed spins and no net moment, has a gap that is 0.10 eV wider.", "A distortion to a lower symmetry strains the crystal by up to 0.5% and shifts atoms by up to 0.04 Å, which is averaged out in the structure that is given. Before that averaging, Pu has 6 Br (4 at 2.87 and 2 at 2.89 Å).", "The band gap is indirect, from Γ to M. Both edges of the gap belong to the majority spin. The least direct gap within one spin lies at Γ. r²SCAN puts the filled 5f levels of plutonium too high and the empty ones too low, so the real gap may be much wider than r²SCAN's, as it was by 1.5 to 2 eV in our tests of three dioxides."]}, "run_times": {"relaxation_and_ground_state": ["The learned potential PET-OMat, first guess at the structure, which DFT may not use (18 atoms): 10 s on 4 vCPUs (Intel Xeon).", "r²SCAN+rVV10 single point (18 atoms, 18 k-points, spin-polarised): 4.2 min on 4 vCPUs (Intel Xeon).", "r²SCAN+rVV10 single point, 11 runs (spin-polarised): from 18 s (18 atoms, 32 k-points, light settings) to 8.6 min (36 atoms, 16 k-points, light settings) on 16 vCPUs, summing to 38 min.", "r²SCAN+rVV10 relaxation, 6 runs (spin-polarised): from 82 s (18 atoms, 75 k-points, 2 steps) to 22 min (36 atoms, 12 k-points, 13 steps) on 16 vCPUs (Intel Xeon), summing to 61 min.", "r²SCAN+rVV10 single point with band energies, 3 runs (18 atoms, spin-polarised): from 2.0 min (16 k-points, bands at 11 k-points) to 3.8 min (60 k-points, bands at 66 k-points) on 16 vCPUs (Intel Xeon), summing to 9.2 min.", "r²SCAN+rVV10+SOC single point with band energies (18 atoms, 16 k-points, bands at 11 k-points): 10 min on 16 vCPUs (Intel Xeon).", "Together these used 32 vCPU-hours."]}}